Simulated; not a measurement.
{"material": "amorphous Al₆₄Ti₁₉Si₁₁Zn₆ oxide", "family": "silicate glasses and oxynitrides", "design": {"base": "Al", "second": "Ti", "second_percent": 19, "third": "Zn", "third_percent": 6, "fourth": "Si", "fourth_percent": 11, "nitrogen": 0}, "nominal_atomic_percent": {"Al": 24.43, "O": 61.83, "Si": 4.2, "Ti": 7.25, "Zn": 2.29}, "method": "One cell of this glass, which learned potentials quenched from the melt and DFT then relaxed. One cell's values scatter about the glass's. Springs kept the hot anions from pairing. So fast a quench leaves more disorder than a real glass has, and the composition may really crystallise or unmix. VASP then calculated the cells in r²SCAN+rVV10 at one k-point, without spin. A cell counts as relaxed if no force is over 0.15 eV/Å. A learned potential proposes how the ions follow a strain or a field, and directions in which it slides are pinned. That can leave one cell's modulus a fifth too high. The moduli are Voigt's averages, an upper bound. Neighbours are counted within 1.32 times the cation's usual distance to its three nearest anions, and their means are over the cations. The mean bond length averages each kind of bond's median. The formation energy is from the elements' crystals and molecules, whose runs had their own cutoff and k-meshes, with no correction. The electrons' responses are plain r²SCAN's. The spectrum is of independent electrons on a finer mesh, with the empty bands raised by HSE06's shift. Tauc's line is fitted where α is 30,000 to 200,000 per cm, and no gap is given where it ends well below the cells' lowest transitions. The index is at 633 nm, from ε∞ in a finite field, with that spectrum's dispersion.", "check_against_measurements": {"summary": "Against measurements on dense films and bulk glasses of oxides and oxynitrides, this method's mean error, and its root-mean-square error in a change, were: density 1% low and 5% (45 cases); Young's modulus 18% low and 21% (29 cases); index 1% high and 3% (34 cases); dielectric constant κ 3% low and 37% (76 cases); Tauc gap 13% low and 23% (31 cases, and 1 with no value). Over amorphous materials of all sorts, they were 1% high and 2% for 50 bond lengths, and 1% high and 13% for 53 coordination numbers. No formation energy or thermal conductivity was compared.", "properties": {"density": {"bar": "met", "least_change_taken_as_resolved": "12%"}, "Young's modulus": {"bar": "missed, with an error in a change of 21% (23% among films), against a bar of 11% and 64% for predicting no change", "least_change_taken_as_resolved": "26%"}, "refractive index": {"bar": "missed, with an error in a change of 4.1% among films, against a bar of 3.5% and 19% for predicting no change", "least_change_taken_as_resolved": "7%"}, "dielectric constant κ": {"bar": "missed, with an error in a change of 37% (45% among films), against a bar of 15% and 90% for predicting no change", "least_change_taken_as_resolved": "45%"}, "Tauc gap": {"bar": "missed, with an error in a change of 23%, against a bar of 9% and 39% for predicting no change", "least_change_taken_as_resolved": "26%"}, "mean bond length": {"bar": "missed, with an error in a change of 2.7% among films, against a bar of 2% and 22% for predicting no change", "least_change_taken_as_resolved": "4%"}, "mean coordination number": {"bar": "missed, with an error in a change of 13% (15% among films), against a bar of 10% and 69% for predicting no change", "least_change_taken_as_resolved": "17%"}}}, "atoms_in_the_cell": {"Al": 24, "O": 61, "Si": 4, "Ti": 7, "Zn": 3}, "density_g_per_cm3": 3.284, "youngs_modulus_gpa": 109.236, "mean_coordination": 4.579, "mean_bond_length_angstrom": 1.823, "formation_energy_ev_per_atom": -3.087, "static_dielectric_constant": 9.696, "refractive_index": 1.786, "tauc_gap_ev": 4.504, "bulk_modulus_gpa": 95.942, "shear_modulus_gpa": 41.686, "electronic_dielectric_constant": 3.107, "hse06_gap_between_levels_at_gamma_ev": 4.127, "failures": [], "structure_from_the_learned_potential": {"cubic_cell_side_angstrom": 10.467, "positions_angstrom": {"Al": [[4.884, 10.015, 4.571], [9.79, 8.798, 3.542], [1.878, 2.36, 8.522], [6.394, 8.68, 0.381], [1.466, 7.025, 5.274], [7.164, 1.678, 7.663], [5.517, 0.739, 1.746], [9.961, 9.574, 6.147], [4.564, 3.425, 2.969], [6.814, 4.177, 9.53], [3.381, 5.743, 1.178], [1.791, 6.851, 8.006], [9.421, 3.298, 9.011], [0.212, 5.577, 10.415], [5.191, 0.001, 7.199], [3.366, 10.309, 10.004], [6.266, 6.587, 7.384], [3.935, 2.866, 0.174], [4.121, 7.805, 6.053], [8.694, 0.378, 0.853], [4.131, 2.303, 5.938], [1.973, 1.866, 3.778], [0.616, 6.606, 2.298], [10.321, 2.711, 1.337]], "O": [[0.269, 6.415, 8.906], [8.743, 4.848, 8.547], [7.246, 8.176, 9.366], [0.666, 10.443, 7.04], [0.181, 8.314, 5.104], [3.749, 3.996, 1.533], [9.601, 9.905, 2.105], [1.012, 8.274, 2.685], [7.764, 2.649, 8.984], [6.038, 5.071, 8.186], [8.179, 2.26, 3.987], [10.295, 3.853, 10.451], [3.488, 7.19, 2.2], [3.019, 2.691, 7.255], [8.763, 7.346, 3.363], [5.575, 1.796, 6.962], [7.41, 4.689, 0.694], [6.901, 10.3, 1.023], [4.912, 4.934, 3.668], [1.605, 5.772, 1.049], [8.473, 2.132, 1.299], [10.425, 1.082, 0.489], [2.408, 8.033, 6.669], [9.046, 10.151, 4.677], [3.836, 0.531, 5.727], [5.24, 3.362, 9.635], [3.622, 2.477, 4.105], [2.012, 0.834, 9.361], [2.545, 7.877, 9.278], [4.873, 7.515, 7.988], [9.246, 4.789, 5.677], [8.896, 10.223, 9.623], [4.595, 4.081, 6.106], [2.716, 3.499, 9.57], [5.909, 2.426, 2.35], [4.351, 6.174, 10.266], [5.408, 9.104, 6.081], [0.988, 2.898, 4.805], [8.88, 8.968, 7.358], [4.602, 10.106, 2.771], [3.937, 10.162, 8.317], [3.042, 5.546, 7.936], [5.497, 6.512, 5.728], [3.605, 8.629, 4.461], [2.404, 9.763, 1.021], [0.743, 6.148, 6.621], [0.166, 2.44, 8.196], [6.454, 0.426, 4.457], [6.693, 7.402, 1.495], [4.69, 8.825, 10.378], [0.826, 5.852, 3.896], [4.288, 1.16, 0.498], [1.359, 2.118, 2.129], [8.264, 1.36, 6.384], [1.722, 0.131, 3.525], [9.683, 6.415, 1.16], [6.769, 10.456, 8.181], [9.774, 3.845, 2.664], [7.506, 5.014, 3.276], [7.902, 6.722, 6.724], [3.125, 6.225, 5.196]], "Si": [[4.477, 5.364, 5.124], [4.106, 7.553, 9.45], [7.925, 0.906, 4.873], [7.963, 9.383, 8.578]], "Ti": [[7.892, 6.184, 1.827], [3.026, 8.792, 2.722], [4.087, 4.195, 8.142], [10.4, 4.23, 4.365], [9.468, 5.902, 7.294], [7.721, 3.262, 2.561], [0.974, 0.123, 1.8]], "Zn": [[2.482, 10.04, 7.0], [8.027, 6.264, 4.789], [0.136, 0.441, 8.859]]}}, "structure_relaxed_by_dft": {"cubic_cell_side_angstrom": 10.466, "positions_angstrom": {"Al": [[4.88, 10.004, 4.566], [9.793, 8.812, 3.549], [1.873, 2.362, 8.503], [6.386, 8.68, 0.41], [1.481, 7.029, 5.262], [7.148, 1.67, 7.685], [5.519, 0.751, 1.751], [9.96, 9.558, 6.16], [4.568, 3.428, 2.959], [6.796, 4.177, 9.532], [3.365, 5.735, 1.173], [1.798, 6.84, 7.996], [9.412, 3.299, 9.001], [0.202, 5.58, 10.404], [5.183, 10.459, 7.196], [3.374, 10.314, 10.008], [6.262, 6.567, 7.374], [3.91, 2.862, 0.169], [4.124, 7.79, 6.05], [8.689, 0.387, 0.864], [4.132, 2.296, 5.932], [1.971, 1.881, 3.777], [0.602, 6.626, 2.283], [10.316, 2.722, 1.335]], "O": [[0.272, 6.406, 8.886], [8.741, 4.845, 8.514], [7.254, 8.17, 9.407], [0.662, 10.431, 7.053], [0.203, 8.324, 5.101], [3.731, 3.988, 1.53], [9.596, 9.923, 2.121], [1.007, 8.296, 2.666], [7.752, 2.652, 9.001], [6.037, 5.054, 8.177], [8.185, 2.248, 4.002], [10.278, 3.861, 10.444], [3.471, 7.176, 2.2], [3.012, 2.695, 7.236], [8.794, 7.341, 3.355], [5.564, 1.793, 6.978], [7.407, 4.723, 0.672], [6.897, 10.307, 1.033], [4.92, 4.937, 3.652], [1.59, 5.769, 1.045], [8.484, 2.136, 1.317], [10.432, 1.088, 0.488], [2.42, 8.021, 6.668], [9.046, 10.144, 4.696], [3.84, 0.523, 5.73], [5.223, 3.364, 9.638], [3.626, 2.479, 4.101], [2.026, 0.845, 9.355], [2.542, 7.856, 9.28], [4.886, 7.507, 7.993], [9.249, 4.813, 5.646], [8.888, 10.228, 9.635], [4.61, 4.066, 6.095], [2.711, 3.506, 9.548], [5.918, 2.427, 2.361], [4.36, 6.171, 10.278], [5.402, 9.093, 6.076], [0.992, 2.913, 4.798], [8.882, 8.95, 7.374], [4.597, 10.115, 2.772], [3.94, 10.14, 8.324], [3.057, 5.543, 7.922], [5.494, 6.501, 5.728], [3.6, 8.62, 4.451], [2.404, 9.768, 1.017], [0.755, 6.143, 6.602], [0.161, 2.439, 8.191], [6.454, 0.411, 4.466], [6.678, 7.416, 1.544], [4.687, 8.824, 10.386], [0.851, 5.875, 3.877], [4.291, 1.165, 0.503], [1.352, 2.12, 2.13], [8.251, 1.361, 6.406], [1.727, 0.144, 3.522], [9.674, 6.429, 1.14], [6.762, 10.438, 8.18], [9.779, 3.862, 2.663], [7.513, 5.015, 3.27], [7.897, 6.719, 6.718], [3.13, 6.217, 5.19]], "Si": [[4.482, 5.352, 5.114], [4.11, 7.547, 9.452], [7.922, 0.896, 4.894], [7.958, 9.372, 8.593]], "Ti": [[7.888, 6.185, 1.814], [3.023, 8.781, 2.712], [4.094, 4.183, 8.132], [10.421, 4.264, 4.354], [9.478, 5.909, 7.275], [7.738, 3.261, 2.592], [0.973, 0.128, 1.802]], "Zn": [[2.479, 10.032, 7.004], [8.019, 6.282, 4.779], [0.142, 0.421, 8.882]]}}, "run_times": ["melt and quench on the learned potential PET-MAD-S 1.6 (with VASP's single points, to correct its pressure), 6 runs (97 to 100 atoms): 6,785 to 7,317 s each on 4 vCPUs (AMD EPYC, Intel Xeon).", "r²SCAN+rVV10 relaxation in VASP, 6 runs (97 to 100 atoms): 503 to 920 s each on 16 vCPUs (AMD EPYC, Intel Xeon).", "r²SCAN response to a field in VASP, 4 runs (97 to 100 atoms): 814 to 1,501 s each on 16 vCPUs (AMD EPYC, Intel Xeon).", "r²SCAN+rVV10 force constants in VASP, 4 runs (97 to 100 atoms): 761 to 1,165 s each on 16 vCPUs (AMD EPYC, Intel Xeon).", "r²SCAN+rVV10 elastic constants in VASP, 6 runs (97 to 100 atoms): 1,253 to 1,885 s each on 16 vCPUs (AMD EPYC, Intel Xeon).", "HSE06 levels in VASP, 4 runs (97 to 100 atoms): 130 to 229 s each on 16 vCPUs (AMD EPYC, Intel Xeon).", "r²SCAN optical spectrum in VASP, 4 runs (97 to 100 atoms): 335 to 589 s each on 16 vCPUs (AMD EPYC, Intel Xeon)."]}